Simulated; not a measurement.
{"film": "amorphous In–Ga–Zn oxide (In:Ga:Zn = 4:2:3)", "defect": "an oxygen vacancy", "method": "Plane-wave PAW DFT in VASP 6.6.1, with the potentials In_d, Ga_d_GW, Zn, O and H, at 450 eV, in a periodic amorphous cell of about 72 metal atoms, made self-consistent at the one k-point (¼, ¼, ¼). Each run begins with a rough one in PBEsol, which in a charged cell gives a BRMIX warning, as it starts from neutral atoms. Every run is a single point at a structure that r²SCAN relaxed in our DFT code, in a cell that a learned potential had quenched. A defect's structure is a minimum from a search about one site. It needn't be the lowest there, nor its charge the stable one. The cell has one defect for about 100 O, and a uniform background cancels any charge. Its O are matched to the perfect film's by the least movement, which also names any vacant site, and a distance from the defect is from the nearest of that site and its H. The O K edge is the absorption of X-rays by one O's 1s electron, in the dipole approximation, as the mean of three polarisations. The cell is made self-consistent, without spin, with a whole 1s electron or half of one taken from that O and from the cell, in the meta-GGA r²SCAN or LAK. With that density held, the empty levels are found at four special k-points. A line's energy is its level, plus the cost in total energy of the whole hole in the same functional, plus one constant for each method, which puts crystalline ZnO's highest peak at 537.6 eV, the median of seven published spectra, which span 1.1 eV. Lines are Gaussians, 1 eV wide at half height, and there are no vibrations or excitations of a second electron. Everything is for 528 to 548 eV. The edge is where the cross-section first reaches 0.25 Mb, the mean energy is weighted by it, and a peak is a maximum that stands out by 3% of the highest. An initial-state shift is the depth of r²SCAN's 1s level with no hole, less the mean in the perfect cell. For that, the levels of the half of the atoms that lie furthest from the defect are aligned with the perfect cell's. The O is the hydroxyl's, or at a vacancy the one within 4 Å whose level the vacancy changes most, up or down. It's compared with the O at the same site of the perfect film. A film's spectrum would be the mean over all its O. In, Ga and Zn count as bonded to O within 2.65, 2.35 and 2.5 Å, and to H within 2.45, 2.2 and 2.25, and H to O within 1.3.", "film's_making": "The film is modelled by 6 cubic, periodic and stoichiometric cells of 168 atoms, with no surface and no hydrogen of their own. A learned potential cooled each from a melt, at 10 K/ps from 1,900 to 700 K, at no pressure. 2 more of this film's cells were dropped for beginning to crystallise. r²SCAN relaxed the cells to zero pressure, though a cube keeps a shear stress of about 1 GPa, and aged them: it put a vacancy (neutral, and +2) or a proton at each O, or a hydride beside each metal atom, relaxed, undid that and relaxed again, and kept any form that was over 0.04 eV lower with no O–O or metal–metal bond. A wider search can still find lower ones. A sputtered or ALD film isn't made so, and its structure may differ.", "known_errors": "At three sites in r²SCAN with a whole hole, a 3×3×3 mesh in place of the four k-points changed the cross-section by 1% on average, and moved the edge and peaks by at most 0.1 eV, though a faint peak can come or go. No larger cell was tried, and no second code has repeated a spectrum.", "lab_check": "Six measured peaks of crystalline β-Ga₂O₃, In₂O₃ and Mg(OH)₂ were compared with our nearest ones. On the scale that we had fixed beforehand, from the highest peaks of ZnO and MgO, r²SCAN's with a whole hole were 1.0 eV off on average, or 30% of the peaks' spacing, which misses our bar of 15%. That matched different peaks of MgO, so after seeing the spectra we set the scale here on ZnO alone. On it the miss is 0.5 eV (15%) with a whole hole in either functional, which is no fresh test. Half a hole does as well on the oxides, but gives no separate first peak in the hydroxide. The heights weren't checked, and we found no measured spectrum of a film like these or of a defect.", "series": "O K edges: oxygen vacancies in amorphous In–Ga–Zn oxide (In:Ga:Zn = 4:2:3)", "cell": {"name": "cell 1, site 87", "atoms_with_no_defect": "In32 Ga16 Zn24 O96", "side_Å": 12.83, "film's_density_g/cm³": 6.04}, "charge": "0", "metals_about_the_vacant_site_in_the_perfect_film": "InGa2", "atoms_within_4_Å_of_the_defect_or_described_below,_by_their_numbers_in_this_cell,_xyz_in_Å": "the vacant site: 0.00 0.00 0.00; Ga 36: -0.01 1.49 -0.26; In 19: -1.37 -0.74 -0.75; O 146: 1.85 -0.91 -1.47; O 130: 1.81 2.03 -0.32; O 73: -0.26 2.55 1.24; Ga 47: 1.22 -1.31 2.24; In 28: 0.98 0.49 -2.76; O 86: -0.30 -0.60 2.90; O 72: -0.40 2.07 -2.10; O 148: -2.83 -0.37 0.93; O 162: 1.02 -2.72 1.06; O 80: -0.75 -0.78 -2.99; Zn 63: -0.22 1.35 2.89; O 84: 2.72 -0.44 1.63; Zn 67: 1.59 -2.72 -0.95; O 154: -2.55 2.21 -0.16; O 87: -1.77 -2.79 -0.76; O 102: -3.14 -0.25 -1.96; In 21: 3.81 -0.69 -0.81", "O": "atom 154", "is": "the most changed O within 4 Å", "neighbours_(and_how_many_O_each_metal_has)": "Ga at 1.82 Å (4 O), Zn at 1.99 Å (5 O), In at 2.08 Å (6 O)", "from_the_defect_Å": 3.38, "in_the_perfect_film": "Ga at 1.85 Å (4 O), Zn at 2.09 Å (5 O), In at 2.11 Å (6 O), Ga at 2.32 Å (5 O)", "moved_from_there_Å": 0.25, "initial-state_shift_in_r²SCAN_eV": -0.34, "of_which_the_change_from_the_perfect_film_eV": -0.47, "absorption_in_the_perfect_film": {"cross-section_in_Mb_at_every_0.5_eV_from_528_eV": {"r²SCAN, whole hole": "0.00 0.00 0.00 0.00 0.00 0.01 0.04 0.11 0.20 0.37 0.71 1.04 1.01 0.86 0.86 0.83 0.79 0.79 0.79 0.74 0.64 0.58 0.57 0.55 0.61 0.69 0.72 0.65 0.56 0.50 0.45 0.40 0.36 0.36 0.35 0.32 0.30 0.27 0.24 0.25 0.26", "r²SCAN, half a hole": "0.00 0.00 0.00 0.00 0.01 0.03 0.08 0.14 0.21 0.35 0.60 0.91 1.00 0.95 0.94 0.92 0.89 0.90 0.95 0.89 0.76 0.72 0.66 0.69 0.78 0.90 0.92 0.83 0.73 0.64 0.56 0.49 0.48 0.46 0.43 0.40 0.35 0.31 0.30 0.30 0.29", "LAK, whole hole": "0.00 0.00 0.00 0.00 0.00 0.01 0.05 0.11 0.21 0.38 0.72 1.02 0.98 0.84 0.85 0.82 0.78 0.76 0.75 0.70 0.59 0.54 0.54 0.53 0.58 0.66 0.69 0.64 0.55 0.49 0.45 0.40 0.36 0.36 0.34 0.32 0.30 0.27 0.24 0.24 0.25"}, "peaks_in_eV_(and_Mb)": {"r²SCAN, whole hole": "533.7 (1.07), 540.9 (0.72)", "r²SCAN, half a hole": "533.9 (1.01), 537.0 (0.95), 540.8 (0.93)", "LAK, whole hole": "533.6 (1.04), 541.0 (0.69)"}, "edge_eV": {"r²SCAN, whole hole": 532.18, "r²SCAN, half a hole": 532.18, "LAK, whole hole": 532.17}, "mean_energy_eV": {"r²SCAN, whole hole": 538.53, "r²SCAN, half a hole": 538.84, "LAK, whole hole": 538.52}}, "absorption_with_the_defect": {"cross-section_in_Mb_at_every_0.5_eV_from_528_eV": {"r²SCAN, whole hole": "0.00 0.00 0.00 0.00 0.00 0.02 0.07 0.16 0.27 0.41 0.64 0.88 0.91 0.80 0.79 0.81 0.79 0.79 0.70 0.57 0.56 0.60 0.56 0.59 0.66 0.71 0.71 0.65 0.58 0.55 0.52 0.48 0.43 0.39 0.36 0.34 0.29 0.27 0.27 0.28 0.28", "r²SCAN, half a hole": "0.00 0.00 0.00 0.01 0.02 0.06 0.11 0.18 0.26 0.37 0.59 0.83 0.90 0.85 0.85 0.85 0.89 0.89 0.78 0.70 0.72 0.67 0.66 0.70 0.77 0.87 0.92 0.86 0.74 0.66 0.64 0.60 0.54 0.49 0.46 0.39 0.34 0.34 0.34 0.33 0.32", "LAK, whole hole": "0.00 0.00 0.00 0.00 0.01 0.03 0.07 0.16 0.27 0.41 0.65 0.87 0.88 0.78 0.78 0.78 0.76 0.76 0.66 0.54 0.53 0.56 0.54 0.56 0.63 0.68 0.68 0.63 0.56 0.54 0.51 0.47 0.43 0.38 0.36 0.33 0.29 0.26 0.27 0.28 0.28"}, "peaks_in_eV_(and_Mb)": {"r²SCAN, whole hole": "533.8 (0.92), 538.5 (0.60), 540.8 (0.72)", "r²SCAN, half a hole": "533.9 (0.91), 536.2 (0.90), 540.9 (0.92)", "LAK, whole hole": "533.7 (0.91), 538.5 (0.56), 540.8 (0.69)"}, "edge_eV": {"r²SCAN, whole hole": 531.92, "r²SCAN, half a hole": 531.92, "LAK, whole hole": 531.93}, "mean_energy_eV": {"r²SCAN, whole hole": 538.72, "r²SCAN, half a hole": 539.01, "LAK, whole hole": 538.71}}, "change_from_the_perfect_film_eV": {"edge": {"r²SCAN, whole hole": -0.26, "r²SCAN, half a hole": -0.25, "LAK, whole hole": -0.24}, "mean energy": {"r²SCAN, whole hole": 0.2, "r²SCAN, half a hole": 0.17, "LAK, whole hole": 0.2}}, "run_times": ["r²SCAN ground state, with core levels and field gradients, in VASP, 2 runs (167 to 168 atoms): 425 to 530 s each on 16 vCPUs (Intel Xeon).", "r²SCAN single point with a core hole, and its absorption at that density, in VASP, 2 runs (167 to 168 atoms): 1,854 to 3,123 s each on 16 vCPUs (Intel Xeon).", "r²SCAN single point with half a core hole, and its absorption at that density, in VASP, 2 runs (167 to 168 atoms): 1,764 to 2,198 s each on 16 vCPUs (AMD EPYC).", "LAK single point with a core hole, and its absorption at that density, in VASP, 2 runs (167 to 168 atoms): 2,496 to 3,109 s each on 16 vCPUs (AMD EPYC, Intel Xeon).", "LAK ground state, with core levels and field gradients, in VASP, 2 runs (167 to 168 atoms): 596 to 970 s each on 16 vCPUs (AMD EPYC, Intel Xeon)."]}